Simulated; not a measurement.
{"formula": "BaEr2ZnO5", "space_group": "Pnma", "property": "relaxed structure and ground state", "method": {"name": "revPBE", "program": "our DFT code", "in_general": "The crystal is relaxed with density functional theory in our DFT code, a plane-wave PAW code, using revPBE, a GGA functional, with spin. DFT starts from a learned potential's guess (PET-MAD or PET-OMat) where that lies near the starting structure, and from the starting structure too where the guess goes far. A few collinear magnetic orders are tried wherever a moment survives, and the relaxation keeps the starting symmetry unless such an order lowers it. All this is at 0 K, for perfectly ordered crystals, without zero-point energy, spin–orbit coupling, a Hubbard U or long-range dispersion forces.", "caveats": ["Holding 4f in the core can leave false steps in formation energy against La and Lu, which keep it in the valence. We haven't measured them in revPBE. A frozen 4f shell overstates the lanthanides' contraction. In our r²SCAN tests against measured cells, insulators' volumes were typically 2% too large with Pr or Nd and 1 to 2% too small with Dy to Tm, against 0.5% too large with Y, La or Lu.", "Our PAW files hold the 4f electrons of Er in the core, as those of a trivalent ion, so its 4f moments and levels are left out unless a method treats that shell by name."]}, "notes": ["Er is calculated as trivalent, with its 4f electrons held in the core, so their moment and levels are left out. Its PAW file is pslibrary's, regenerated by Quantum ESPRESSO 7.5's atomic code with an added f projector that was set by agreement with VASP.", "Holding 4f in the core can leave false steps in formation energy against La and Lu, which keep it in the valence. We haven't measured them in revPBE. A frozen 4f shell overstates the lanthanides' contraction. In our r²SCAN tests against measured cells, insulators' volumes were typically 2% too large with Pr or Nd and 1 to 2% too small with Dy to Tm, against 0.5% too large with Y, La or Lu."], "values": {"volume_Å3_per_atom": 14.15, "density_g_per_cm3": 8.05, "formation_energy_eV_per_atom": -2.726, "band_gap_eV": 3.09, "least_direct_gap_eV": 3.09, "magnetic_order_without_4f_moments": "none"}, "structure": {"cell": {"a": 12.409, "b": 5.747, "c": 7.144}, "sites": [["Ba", "4c", 0.1022, 0.25, 0.0775], ["Er", "4c", 0.2082, 0.25, 0.6178], ["Er", "4c", 0.4257, 0.25, 0.8998], ["Zn", "4c", 0.3506, 0.25, 0.3082], ["O", "4c", 0.3997, 0.25, 0.5761], ["O", "8d", 0.0666, 0.5003, 0.6607], ["O", "8d", 0.2245, -0.0004, 0.3585]], "relaxed_in": "revPBE", "starting_structure": "a measured one from the Crystallography Open Database", "before_relaxation": {"space_group": "Pnma", "cell": {"a": 12.298, "b": 5.694, "c": 7.045}, "sites": [["Ba", "4c", 0.1011, 0.25, 0.0761], ["Er", "4c", 0.2076, 0.25, 0.6205], ["Er", "4c", 0.4256, 0.25, 0.9001], ["Zn", "4c", 0.3507, 0.25, 0.3073], ["O", "4c", 0.4003, 0.25, 0.5776], ["O", "8d", 0.0688, 0.505, 0.6744], ["O", "8d", 0.225, 0.003, 0.3607]]}}, "measured": ["Measured at an unlisted temperature: a = 12.298 Å, b = 5.694 Å and c = 7.045 Å (Kaduk et al., Journal of Research of the National Institute of Standards and Technology, 1999; COD 1521352). The relaxed volume is 3.3% larger. In the measured cell, the relaxed fractional coordinates put every atom within 0.11 Å of its measured place."], "notes_on_the_results": {"notes": ["Relaxed BaEr₂ZnO₅: space group Pnma, 36 atoms in the primitive cell, 14.15 Å³ per atom, 8.05 g/cm³", "Neighbours: Ba has 11 O at 2.74 to 3.34 Å and 1 Zn at 3.23 Å. Er1 and Er2 have 7 O at 2.29 to 2.40 Å and 1 Zn at 2.83 to 3.06 Å. Zn has 5 O (1 at 2.01, 2 at 2.06 and 2 at 2.16 Å) and 2 Er at 2.83 and 3.06 Å [ZnO₅ square pyramid]. O1 has 1 Zn at 2.01 Å, 2 Er at 2.33 and 2.40 Å and 3 Ba (1 at 2.74 and 2 at 2.87 Å). O2 and O3 have 1 Zn at 2.06 to 2.16 Å, 3 Er at 2.29 to 2.39 Å and 2 Ba at 2.90 to 3.34 Å. The shortest Er–Er distance is 3.37 Å, Ba–Er 3.54 Å and Ba–Ba 3.99 Å.", "Formation energy: −2.726 eV per atom, from bcc Ba (space group Im-3m), hcp Er (space group P6_3/mmc), hcp Zn (space group P6_3/mmc) and O₂ molecules.", "Magnetism: no moments survive from a start with parallel spins. Er's 4f moment is left out, since its 4f electrons are held in the core.", "Band gap (revPBE): 3.09 eV, direct, at Γ."]}, "run_times": {"this_calculation": ["The learned potential PET-OMat, first guess at the structure, which DFT may not use (36 atoms): 7 s on 4 vCPUs (Intel Xeon).", "Our DFT code, revPBE single point, 2 runs (36 atoms): 55 s (24 k-points, spin-polarised) and 60 s (80 k-points) on 4 vCPUs.", "Our DFT code, revPBE relaxation (36 atoms, 24 k-points, 7 steps): 2.1 min on 16 vCPUs (AMD EPYC).", "Our DFT code, revPBE single point with band energies (36 atoms, 16 k-points, bands at 58 k-points): 37 s on 16 vCPUs (Intel Xeon).", "Our DFT code, revPBE single point with band energies, 2 runs (36 atoms, 16 k-points): 31 s (bands at 15 k-points) and 54 s (bands at 12 k-points) on 4 vCPUs.", "Together these used 58 vCPU-minutes."]}}